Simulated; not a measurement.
{"formula": "NdPt3B", "space_group": "P4mm", "property": "relaxed structure and formation energy", "method": {"name": "r²SCAN", "program": "our DFT code", "known_error": "On compounds of trivalent lanthanides with 4f in the core in our tests, it missed measured volumes by 1.5% and five formation enthalpies by 0.1 eV per atom on average. Its competing phases and elements may have used one too. Put on one zero, their energies agreed within 0.13 meV per atom in nine of ten, but about one magnetic run in fifty ended in another state."}, "notes": ["A learned potential took the relaxation's first steps, and DFT finished it. No distortion of lower symmetry was looked for, except any that an order of spins or orbitals brings, so the crystal may be unstable against one.", "The values with spin–orbit coupling rest on a further run, with no atom moved. All the others leave it out. In our tests on six compounds, our DFT code and VASP differed by 0.01 eV per atom on average in the coupling's effect on the formation energy. The coupling's change in the states at the Fermi level is from a coarse mesh of k-points, which in our tests left it up to 0.06 per eV per atom off.", "The hull is built from a list of measured and predicted phases of these elements, in the same method. Most of those were relaxed by a learned potential and then loosely by DFT, which in a few left the potential's cell as it was.", "The states at the Fermi level are averaged over about 0.1 eV.", "A label such as Pt1 counts that element's sites, in the structure's order.", "The formation energy is relative to double hcp Nd, fcc Pt and α-rhombohedral B.", "Our list of phases has no other structure of this formula, so none was compared.", "Nd is calculated as trivalent, with its 4f electrons held in the core, so their moment and levels are left out. Its PAW file is pslibrary's, regenerated with an added f projector that was set by agreement with VASP.", "Holding 4f in the core leaves false steps in formation energy from one lanthanide to the next. The energy above the hull mostly cancels these steps. A frozen 4f shell overstates the lanthanides' contraction. In our r²SCAN tests against measured cells, insulators' volumes were typically 2% too large with Pr or Nd and 1 to 2% too small with Dy to Tm, against 0.5% too large with Y, La or Lu.", "Its values with spin–orbit coupling are our DFT code's without it, plus the changes that VASP finds in r²SCAN, since our DFT code can't add it with our PAW files that hold 4f electrons in the core."], "structure": {"cell": {"a": 4.02, "c": 5.079}, "sites": [["Nd", "1a", 0, 0, 0], ["Pt", "1b", 0.5, 0.5, 0.1162], ["Pt", "2c", 0.5, 0, 0.5168], ["B", "1b", 0.5, 0.5, 0.704]], "relaxed_in": "r²SCAN", "before_relaxation": {"source": "a measured one from the Crystallography Open Database", "space_group": "P4mm", "cell": {"a": 3.989, "c": 5.047}, "sites": [["Nd", "1a", 0, 0, 0], ["Pt", "1b", 0.5, 0.5, 0.1059], ["Pt", "2c", 0.5, 0, 0.5], ["B", "1b", 0.5, 0.5, 0.662]]}}, "values": {"formation_energy_eV_per_atom": -0.964, "energy_above_hull_meV_per_atom": 0, "band_gap_eV": 0.0, "states_at_fermi_level_per_eV_per_atom": 0.12, "unenhanced_sommerfeld_coefficient_mJ_per_K2_per_mol_of_atoms": 0.28, "density_g_per_cm3": 14.98, "volume_Å3_per_atom": 16.42, "magnetic_order_without_4f_moments": "none", "formation_energy_with_spin_orbit_eV_per_atom": -0.926, "band_gap_with_spin_orbit_eV": 0.0, "states_at_fermi_level_with_spin_orbit_per_eV_per_atom": 0.12, "dimensions_of_bonding": 3, "is_polar": true, "nearest_neighbours_Å": {"Pt–B": 2.09, "Nd–Pt": 2.9}, "neighbours": {"Nd": "12 Pt (4 at 2.90, 4 at 3.17 and 4 at 3.31 Å) and 4 B at 3.22 Å", "Pt1": "1 B at 2.09 Å, 4 Pt at 2.86 Å and 4 Nd at 2.90 Å", "Pt2": "2 B at 2.22 Å (129° apart), 6 Pt (4 at 2.84 and 2 at 2.86 Å) and 4 Nd (2 at 3.17 and 2 at 3.31 Å)", "B": "5 Pt (1 at 2.09 and 4 at 2.22 Å) and 4 Nd at 3.22 Å"}, "lowest_mixture_of_other_formulas": [{"formula": "NdPt4B", "space_group": "P6/mmm", "share_of_atoms": 0.6, "formation_energy_eV_per_atom": -0.856, "structure_is_from": "the Materials Project"}, {"formula": "NdPt2B", "space_group": "P6_222", "share_of_atoms": 0.4, "formation_energy_eV_per_atom": -1.027, "structure_is_from": "the Materials Project"}], "energy_above_that_mixture_meV_per_atom": -40}, "measured": ["Measured at an unlisted temperature: a = 3.989 Å and c = 5.047 Å (Sologub et al., Journal of Alloys and Compounds, 2003; COD 1511262). The relaxed volume is 2.2% larger. In the measured cell, the relaxed fractional coordinates put every atom within 0.13 Å of its measured place. One Pt atom's nearest B in the measured crystal lies at 2.24 Å, and in the relaxed one those two lie 2.09 Å apart. One Nd atom's 4 nearest B in the measured crystal lie at a mean of 3.30 Å, and in the relaxed one the same atoms lie at a mean of 3.22 Å. Either the calculation or the measurement may be at fault, since published coordinates are often much less sure than the cell.", "Measured: volume 16.06 Å³/atom (diffraction)."], "notes_on_the_results": {"notes": ["The relaxed crystal is itself among the listed phases, one from the Materials Project, and the Materials Project or the COD lists a sample in its space group.", "No lower state came from starting with parallel spins."]}, "run_times": {"relaxation_and_ground_state": ["Our DFT code, r²SCAN single point, 5 runs (5 atoms): from 6 s (360 k-points, light settings) to 11 s (1,008 k-points) on 4 vCPUs (AMD EPYC), summing to 42 s.", "Our DFT code, r²SCAN relaxation (5 atoms, 490 k-points, 6 steps): 15 s on 4 vCPUs (AMD EPYC).", "Our DFT code, r²SCAN single point with band energies (5 atoms, 500 k-points, bands at 238 k-points): 17 s on 4 vCPUs (AMD EPYC)."]}}